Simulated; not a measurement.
{"formula": "CsNa2LiH4", "space_group": "Cmcm", "property": "band gap", "method": {"name": "HSE06, without phonons or spin–orbit coupling, but for the values that name the coupling", "program": "dft", "known_error": "In our tests on crystals other than halides to which it gave 4 to 6 eV, HSE06 missed 14 measured band gaps by 0.4 eV on average, nearly always too narrow, and 28 edges of absorption by as much, either way."}, "notes": ["Coordinates of k are in the reciprocal axes of the conventional cell."], "structure": {"cell": {"a": 3.624, "b": 12.467, "c": 11.895}, "sites": [["Cs", "4c", 0, 0.0972, 0.25], ["Na", "8f", 0, 0.3618, 0.0457], ["Li", "4c", 0, 0.8257, 0.25], ["H", "4a", 0, 0, 0], ["H", "4c", 0, 0.3914, 0.25], ["H", "8f", 0, 0.2513, 0.6154]], "relaxed_in": "r²SCAN", "starting_structure": "a calculated one from the Alexandria database"}, "values": {"band_gap_eV": 4.17, "gap_type": "indirect", "valence_top_at": "Γ", "conduction_bottom_at": "zone-boundary point k = (0.5, 0.5, 0)", "least_direct_gap_eV": 4.2, "least_direct_gap_at": "zone-boundary point k = (0.5, 0.5, 0)", "band_gap_with_spin_orbit_eV": 4.17}, "ground_state": {"method": "r²SCAN", "program": "dft", "energy_above_hull_meV_per_atom": 36, "band_gap_eV": 3.62, "magnetic_order": "none"}, "notes_on_the_results": {"notes": ["Spin–orbit coupling doesn't change the gap in r²SCAN on this structure, and so is taken not to change HSE06's."]}, "run_times": {"this_property": ["HSE06 single point with band energies (16 atoms, 24 k-points, bands at 2 k-points): 10 s on 16 vCPUs (Intel Xeon).", "r²SCAN+SOC single point with band energies (16 atoms, 48 k-points, with a search for the band edges over many further k-points): 9 s on 16 vCPUs (Intel Xeon).", "Together these used 5.1 vCPU-minutes.", "Of these, the runs added for a study of the band edges with spin–orbit coupling (methods run: r²SCAN+SOC) used 2.4 vCPU-minutes.", "A calculation may also rest on runs that weren't added for it."]}}